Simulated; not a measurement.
{"formula": "Mg2BiH", "space_group": "Pnma", "property": "spin–orbit splittings at the band edges", "method": {"name": "r²SCAN with spin–orbit coupling", "program": "dft", "known_error": "In our tests on 11 semiconductors with no atom heavier than tellurium, r²SCAN's split-off energies were typically 5% under the measured ones (in Carrier and Wei, arXiv:cond-mat/0403409), while its gaps are usually too narrow, and its spin splittings have had only one test against measurement (Sakano et al., arXiv:1205.3005)."}, "notes": ["The bands, and so the gap, were made self-consistent with spin–orbit coupling, with no atom moved.", "The crystal has an inversion, which with time reversal keeps every level twofold, so no band's spins are split.", "Coordinates of k are in the reciprocal axes of the conventional cell.", "The remaining notes are on the crystal's structure and ground state.", "Without spin–orbit coupling, the gap in r²SCAN of a compound of Pb, Bi or Po can be far wider than the real one, as it is in PbTe and Bi₂Te₃.", "With spin–orbit coupling a gap in r²SCAN is usually too narrow, so it needn't be nearer the real one than the gap without."], "caution": "Some of these results are doubtful; see the notes after them.", "structure": {"cell": {"a": 8.346, "b": 5.829, "c": 6.607}, "sites": [["Mg", "4a", 0, 0, 0], ["Mg", "4c", 0.1067, 0.25, 0.4411], ["Bi", "4c", 0.3036, 0.25, 0.8284], ["H", "4c", 0.4894, 0.25, 0.3171]], "relaxed_in": "r²SCAN", "starting_structure": "a calculated one from the Alexandria database"}, "values": {"r²SCAN_gap_without_the_coupling_eV": 0.93, "r²SCAN_gap_with_the_coupling_eV": 0.64, "valence_top_at": "near k = (0, 0.5, 0.43)", "conduction_bottom_at": "Γ", "valence_spin_splitting_meV": 0, "valence_spin_splitting_coefficient_α_eV_Å": 0, "conduction_spin_splitting_meV": 0, "conduction_spin_splitting_coefficient_α_eV_Å": 0}, "ground_state": {"method": "r²SCAN", "program": "dft", "energy_above_hull_meV_per_atom": 30, "magnetic_order": "none"}, "notes_on_the_results": {"notes": ["In so narrow a gap the coupling may have inverted the bands, which this calculation doesn't check.", "Without the coupling, neither edge is a threefold level that lies clear of the other bands, so no split-off energy is given."]}, "run_times": {"this_property": ["r²SCAN+SOC single point with band energies (16 atoms, 36 k-points, with a search for the band edges over many further k-points): 39 s on 16 vCPUs (Intel Xeon)."]}}